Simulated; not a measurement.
{"step": "Ga–H + H on an anion → bare Ga + H₂, in a cell of charge +1", "site": "a dangling bond on Ga, backed by three N", "place": "0.6 Å into the Al₀.₂₅Ga₀.₇₅N from interface 1, the metal face, (0001), of Al₀.₂₅Ga₀.₇₅N under SiO₂", "stack": "SiO₂ on the polar faces of Al₀.₂₅Ga₀.₇₅N", "series": ["the step X–H + H on an anion → bare X + H₂, in a cell of charge +1 (X is the site's own atom), at the dangling bonds in a stack of SiO₂ on the polar faces of Al₀.₂₅Ga₀.₇₅N"], "model": "The clean cell has 266 atoms and is 11.5 × 11.5 Å in the plane. It repeats 12 Å of Al₀.₂₅Ga₀.₇₅N and 13 Å of amorphous SiO₂, with no vacuum. In the plane the Al₀.₂₅Ga₀.₇₅N has r²SCAN's lattice constant of GaN (a = 3.184 Å). About a quarter of each plane's cations are Al, at random, but its band edges are an ordered alloy's. The film is one small, fully bonded network of about 2.3 g/cm³, which stands in for the glass. Interface 1 has nine Ga–O and three Al–O bonds to the film. Interface 2 has seven N–Si and four N–Ga bonds to the film, with four Ga atoms in the film beside it. Both faces' bonding was chosen by counting electrons, to fill every bond and to offset the crystal's polarisation. The cell has one threefold Al atom and three threefold O atoms. The cell began with the bonds of a model of SiO₂ on the polar faces of GaN. That is one of 48 networks that were annealed by switching bonds under a model of springs, with six H atoms on chosen sorts of site. The learned potential PET-MAD relaxed the lowest, and r²SCAN chose among eight for a low energy, a clean gap, a small field in the channel and a usual density. The cell was aged until 47 anneals and pushes with PET-MAD proposed nothing that r²SCAN put 0.01 eV lower. r²SCAN then relaxed its atoms and its period. A real interface has many local structures, and this is only one.", "method": "Plane-wave PAW DFT in our DFT code, with waves that fade out about a cutoff of 510 eV and end at 561, the one k-point (¼, ¼, ¼) and 0.01 eV of Gaussian smearing. A model of springs sketched routes for this step, with its possible partners and the sides from which they meet. A learned potential followed those, and proposed 4 routes. The meta-GGA r²SCAN took a single point at each one's top, and relaxed the ends of the lowest 3, with all atoms free in a fixed lattice. It ran a climbing-image nudged elastic band of five inner images on 2 of them, and the one with about the lowest top is given, with a preference for the named bonds and for low ends. The screened hybrid HSE06 then relaxed that route's ends and band again. The values in the double range-separated hybrid HISS are single points on HSE06's structures. A charge's periodic images are removed by this study's own solution of Komsa and Pasquarello's model for layered dielectrics. A band edge is the bulk's in the same functional, lined up by the potential in its layer. Every functional's start, top and end were solved with a search for lower electronic states. This is one step at one site of one model, and another mechanism can be lower. The energies have no vibrations, tunnelling or temperature.", "known_errors": "Against 10 measured activation energies of H₂'s reaction with dangling bonds and of the H's loss, with zero-point terms, HSE06 was 0.35 eV off on average (16% of their size). That missed our marks, but beat predicting no change between like cases. The others' mean misses were: HISS 0.36 eV (17%), r²SCAN 0.39 eV (18%). At the Si and Ge of a channel, its barriers counted from H₂ in the gas were on average 0.33 eV too low (21%), and its energies to free an H atom 0.48 eV too high (18%). Some of the measured barriers count from H₂ dissolved in the oxide, which could move that first error by 0.1 eV (6%) either way. Those are all in Si, SiGe, SiC or SiO₂, and no other material's, passivant's or step's energy was checked. This stack's HSE06 barrier for holes from Al₀.₂₅Ga₀.₇₅N into amorphous SiO₂, at its (0001) face, is 2.27 eV (70%) under one laboratory's measurement. In 162 cases drawn at random, a wider search from another seed found a top over 0.1 eV lower in r²SCAN for 11, by up to 1.05 eV (65% of its barrier). In 124 cases, VASP's r²SCAN barrier on the same structures differed by 0.01 eV on average (0.9%). A site alone was relaxed once from the clean stack's structure, with no search for lower forms. ", "notes": ["In r²SCAN another route's start, with the reactants placed otherwise, lies 0.34 eV under this one's, so the barrier from there is that much higher."], "conventions": "The reaction energy is the end's less the start's. Each is this route's own local minimum, with the reactants or the products side by side, and their lowest form can lie well under it. Atoms keep their numbers in the clean stack, but for added ones and the site's own H, which follow those, and z runs across the layers. Each near atom is given in one periodic image, so a bond may cross the cell's edge. An IAO charge is an atom's charge in our DFT code's intrinsic atomic orbitals. This thin cell's gap is wider than the bulk's, so it can hold a carrier on atoms that it would leave in a thick layer.", "bonds_in_HSE06": {"broken": ["Ga149–H267", "O260–H268"], "formed": ["H267–H268"]}, "barrier_eV": {"HSE06": 0.37, "HISS": 0.46, "r²SCAN": 0.29}, "reverse_barrier_eV": {"HSE06": 0.11, "HISS": 0.16, "r²SCAN": 0.07}, "reaction_energy_eV": {"HSE06": 0.26, "HISS": 0.3, "r²SCAN": 0.22}, "eV over the neutral dangling bond alone, H₂ in the gas and a hole at the valence edge of Al₀.₂₅Ga₀.₇₅N": {"start": {"HSE06": -3.35, "HISS": -3.94, "r²SCAN": -2.67}, "top": {"HSE06": -2.97, "HISS": -3.48, "r²SCAN": -2.38}, "end": {"HSE06": -3.09, "HISS": -3.64, "r²SCAN": -2.45}}, "agreement_of_the_functionals": {"spread_of_the_barrier": "0.17 eV, or 46% of HSE06's barrier", "all_give_the_reaction_energy_one_sign": true}, "paths": {"HSE06": {"distance_along_it_angstrom": [0.0, 0.34, 0.63, 0.93, 1.07, 1.45, 1.69], "uncorrected_energy_eV": [0.0, 0.02, 0.18, 0.4, 0.38, 0.32, 0.31], "lengths_angstrom": {"Ga149–H267": [1.58, 1.58, 1.63, 1.77, 1.82, 1.95, 2.06], "O260–H268": [0.99, 1.0, 1.08, 1.4, 1.52, 1.79, 1.9], "H267–H268": [1.47, 1.38, 1.16, 0.88, 0.83, 0.78, 0.77]}}, "r²SCAN": {"distance_along_it_angstrom": [0.0, 0.27, 0.57, 0.89, 1.14, 1.37, 1.57], "uncorrected_energy_eV": [0.0, 0.01, 0.14, 0.32, 0.29, 0.27, 0.26], "lengths_angstrom": {"Ga149–H267": [1.57, 1.58, 1.63, 1.77, 1.86, 1.95, 2.03], "O260–H268": [1.0, 1.01, 1.1, 1.43, 1.63, 1.79, 1.87], "H267–H268": [1.43, 1.37, 1.14, 0.87, 0.8, 0.78, 0.77]}}}, "hydrogen's_vibrations_in_r²SCAN": {"moving_atoms_with_all_others_held": ["H267", "H268"], "harmonic_modes_per_cm": {"start": [528, 688, 802, 1060, 1872, 3018], "top": [239, 399, 843, 996, 1325, 2527], "end": [214, 349, 471, 581, 827, 3922]}, "note": "The top's unstable mode needs atoms that are held here, so it isn't among these, and the top's zero-point term keeps a mode too many.", "zero_point_energy_to_add_eV": {"barrier": {"H": -0.102, "D": -0.072}, "reverse_barrier": {"H": -0.002, "D": -0.001}, "reaction_energy": {"H": -0.099, "D": -0.07}}}, "rates": {"about": "Estimates as (kT/h) exp(−barrier/kT), with any zero-point term above, and with no entropy or tunnelling. They are for atoms that already lie as at that end, so the supply of a reactant isn't in them. A barrier under 0.15 eV has none, nor has a path with no top between its ends, or an end that is held or that lies over a dip. The isotope ratio is from the harmonic partition functions of the modes above. An error of 0.1 eV is a factor of 18 at 125 °C, and of 6 at 400 °C.", "forward at 125 °C": {"log10_per_second": {"HSE06": 9.5, "HISS": 8.4, "r²SCAN": 10.5}, "spread_in_decades": 2.1, "rate_over_that_with_D_for_every_moving_H": 2.0}, "forward at 400 °C": {"log10_per_second": {"HSE06": 11.1, "HISS": 10.5, "r²SCAN": 11.7}, "spread_in_decades": 1.2, "rate_over_that_with_D_for_every_moving_H": 1.4}, "reverse at 125 °C": {"log10_per_second": {"HISS": 10.9}, "rate_over_that_with_D_for_every_moving_H": 1.3}, "reverse at 400 °C": {"log10_per_second": {"HISS": 12.0}, "rate_over_that_with_D_for_every_moving_H": 1.3}}, "electrons_in_HSE06": {"gap of Al₀.₂₅Ga₀.₇₅N, eV": 3.72, "start": {"iao_charges": {"H267": -0.2, "H268": 0.42, "Ga149": 0.73, "O260": -0.74}}, "top": {"iao_charges": {"H267": -0.13, "H268": 0.26, "Ga149": 0.87, "O260": -0.84}}, "end": {"iao_charges": {"H267": -0.02, "H268": 0.13, "Ga149": 0.93, "O260": -0.91}, "localised orbitals over the valence edge of Al₀.₂₅Ga₀.₇₅N": [{"eV": 4.67, "spin": "both", "filling": 0.0, "largest_shares": {"Ga149": 0.14, "N133": 0.05, "H267": 0.04, "H268": 0.04}}]}}, "ends_in_HSE06": {"start": [{"atom": "H267", "bonds_angstrom": {"Ga149": 1.576}}, {"atom": "H268", "bonds_angstrom": {"O260": 0.989}}, {"atom": "Ga149", "bonds_angstrom": {"H267": 1.576, "N133": 1.965, "N123": 1.98, "N135": 1.987}, "bond_angles_degrees": [99.9, 107.2, 108.3, 111.7, 111.8, 117.4]}, {"atom": "O260", "bonds_angstrom": {"H268": 0.989, "Si182": 1.708, "Si201": 1.78}, "bond_angles_degrees": [110.2, 116.5, 118.3]}], "end": [{"atom": "H267", "bonds_angstrom": {"H268": 0.77}}, {"atom": "H268", "bonds_angstrom": {"H267": 0.77}}, {"atom": "Ga149", "bonds_angstrom": {"N133": 1.899, "N123": 1.905, "N135": 1.929}, "bond_angles_degrees": [112.7, 115.8, 118.3]}, {"atom": "O260", "bonds_angstrom": {"Si182": 1.617, "Si201": 1.647}, "bond_angles_degrees": [117.7]}]}, "near_atoms_in_HSE06_angstrom": {"start": {"H268": [-0.08, -0.16, 0.56], "H267": [0.33, 0.38, -0.74], "O260": [-0.22, -0.96, 1.13], "Si201": [-0.21, -2.44, 0.15], "Ga149": [0.12, 0.23, -2.3], "O152": [1.09, -2.43, -0.73], "Si182": [-1.39, -0.86, 2.38], "O247": [-1.6, -2.32, -0.6], "O241": [-2.62, 1.42, -0.52], "O254": [-1.59, 0.74, 2.53], "N133": [-1.68, -0.28, -2.92], "O235": [0.69, 2.09, 2.66], "N135": [0.61, 2.06, -2.89], "N123": [1.43, -1.02, -3.1], "O233": [-2.48, -1.96, 1.9], "O242": [-0.06, -3.43, 1.38], "O243": [-1.14, 3.58, -0.24], "Ga146": [-2.07, -2.12, -2.35], "Ga147": [-2.99, 1.03, -2.29], "Ga148": [0.99, -2.85, -2.5], "O239": [-0.76, -1.38, 3.75], "Ga142": [2.45, 2.53, -2.42], "Al141": [3.16, -0.56, -2.85], "Ga118": [-1.7, -0.28, -4.88], "Ga120": [0.57, 2.02, -4.91], "Ga108": [1.38, -1.05, -5.05], "N104": [0.06, 0.25, -5.56]}, "top, those over 0.1 Å from the start": {"H268": [0.0, 0.0, 0.0], "H267": [0.25, 0.51, -0.67], "O260": [-0.26, -0.9, 1.04], "Ga149": [0.1, 0.2, -2.41], "O152": [1.06, -2.33, -0.75], "Si182": [-1.34, -0.82, 2.28]}, "end, those over 0.1 Å from the start": {"H268": [0.23, 0.32, -0.22], "H267": [0.45, 0.92, -0.65], "Si201": [-0.22, -2.29, 0.21], "Ga149": [0.11, 0.21, -2.55], "O152": [1.05, -2.22, -0.76], "O242": [-0.03, -3.5, 1.24]}}, "other_routes_in_r²SCAN": ["Its top lies 0.16 eV over the given one's."], "run_times": ["r²SCAN relaxation in our DFT code (266 atoms): 43 s on 16 vCPUs (AMD EPYC).", "r²SCAN single point with a search for lower states in our DFT code, 5 runs (265 to 267 atoms): 146 to 327 s each on 16 vCPUs (AMD EPYC, Intel Xeon).", "sketches of the reaction's routes from a model of springs: 4 s on 2 vCPUs (AMD EPYC).", "searches for saddles and their ends with a learned potential, and not DFT (267 atoms): 25 s on one shared H100.", "r²SCAN single point in our DFT code, 4 runs (267 atoms): 87 to 176 s each on 16 vCPUs (Intel Xeon, Intel Xeon 6975P-C).", "r²SCAN relaxation of a reaction's end in our DFT code, 7 runs (265 to 267 atoms): 123 to 231 s each on 16 vCPUs (AMD EPYC 9755, Intel Xeon, Intel Xeon 6975P-C).", "r²SCAN elastic band in our DFT code, 2 runs (267 atoms): 910 to 990 s each on 16 vCPUs (AMD EPYC, Intel Xeon).", "HSE06 relaxation in our DFT code (266 atoms): 25 s on one H100.", "HSE06 single point with a search for lower states in our DFT code (266 atoms): 35 s on one H200.", "HSE06 relaxation of a reaction's end in our DFT code, 2 runs (267 atoms): 375 to 406 s each on 16 vCPUs (Intel Xeon).", "HSE06 elastic band in our DFT code (267 atoms): 2,972 s on 32 vCPUs (AMD EPYC 9755).", "HSE06 single point with a search for lower states in our DFT code, 3 runs (267 atoms): 38 to 40 s each on one H100.", "HSE06 relaxation of a reaction's end in our DFT code (265 atoms): 609 s on 32 vCPUs (Intel Xeon).", "HSE06 single point with a search for lower states in our DFT code (265 atoms): 1,179 s on 32 vCPUs (Intel Xeon).", "HISS single point with a search for lower states in our DFT code, 4 runs (266 to 267 atoms): 52 to 73 s each on one H100.", "HISS single point with a search for lower states in our DFT code (265 atoms): 2,392 s on 32 vCPUs (Intel Xeon).", "r²SCAN displacements of hydrogen in our DFT code, 3 runs (267 atoms): 441 to 830 s each on 16 vCPUs (Intel Xeon)."]}